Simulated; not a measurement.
{"formula": "ZnO", "space_group": "P6_3mc", "property": "the optical frequencies, with the atoms that move in each", "method": {"name": "lattice dynamics at Γ, starting from the crystal as relaxed in r²SCAN+rVV10", "program": "our DFT code", "run_in": "r²SCAN+rVV10", "as_run": ["Our DFT code calculated the vibrations at Γ from displacements in r²SCAN+rVV10, for the relaxed crystal."], "in_general": "The harmonic frequencies at the zone centre of the primitive cell are calculated in the ground state's own method and magnetic order, for a metal or an insulator. They leave out the longitudinal shift, anharmonicity and the rest of the zone, so they can't show that a crystal is stable. Against 15 or more crystals' measurements, r²SCAN's and HSE06's highest frequency was typically 2 or 3% off, more if soft. Our DFT code gives the force constants, or VASP the forces on displaced atoms, from which our own scripts take them. The scripts impose the crystal's symmetry and the acoustic sum rule, and find the modes."}, "notes": ["Our DFT code calculated the vibrations at Γ from displacements in r²SCAN+rVV10, for the relaxed crystal."], "structure": {"cell": {"a": 3.226, "c": 5.194}, "sites": [["Zn", "2b", "1/3", "2/3", 0], ["O", "2b", "1/3", "2/3", 0.3799]], "relaxed_in": "r²SCAN+rVV10", "starting_structure": "a measured one from the Crystallography Open Database"}, "values": {"lowest_optical_vibration_at_Γ_in_cm⁻¹": 90, "highest_vibration_at_Γ_without_the_longitudinal_shift_in_cm⁻¹": 549}, "notes_on_the_results": {"notes": ["Optical vibrations at Γ in cm⁻¹, each with the element that has the largest share of its kinetic energy: 90 (×2, 85% Zn), 260 (98% Zn), 382 (80% O), 406 (×2, 80% O), 438 (×2, 85% O), 549 (98% O). In a polar crystal these are the transverse frequencies.", "Each element's frequency in cm⁻¹, if one of its atoms moved in every primitive cell, all in step, with the other atoms held, as a root mean square over sites and directions: Zn 198 and O 410. That leaves out the forces between an atom and its own copies, the nearest 3.2 Å away, so an atom that moved alone could be far faster. The root mean square of all the frequencies at Γ, with the three acoustic ones as zero, is 322 cm⁻¹."]}, "run_times": {"this_calculation": ["Our DFT code, r²SCAN+rVV10 finite-difference Γ-point phonons with their ground state (4 atoms, 600 k-points): 65 s on 16 vCPUs (Intel Xeon)."]}}